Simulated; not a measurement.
{"formula": "MoNiPt14", "space_group": "P4/mmm", "property": "magnetic ground state among collinear orders", "method": {"name": "r²SCAN", "program": "dft", "known_error": "On metals of V to Ni other than oxides and halides in our tests, it told rightly whether a magnet has a net moment or is an antiferromagnet in 82 of 96, made strong magnets' net moments 14% too large on average, and gave moments to 13 of 22 that have no magnetic order. Its competing phases and elements may have used any of our builds. Put on one zero, their energies agreed within 0.13 meV per atom in nine of ten, but about one magnetic run in fifty ended in another state."}, "notes": ["The moments are spins alone, and a site's is that within a sphere whose radius is about 0.4 of its atom's shortest bond.", "A label such as Pt4 counts that element's sites, in the structure's order.", "The values with spin–orbit coupling rest on a further run, with no atom moved and the spins started along c. All the others leave it out.", "Plain r²SCAN's moments in the antiferromagnetic metals that we tested were about right where the measured ones are large, but 1 to 2 μB too high where those are about 2 μB or less. Plain r²SCAN also gives moments, small or large, to many metals that have no magnetic order."], "caution": "Some of these results are doubtful; see the notes after them.", "values": {"magnetic_order": "antiferromagnetic", "kind_of_order_is_decided_in_this_method": true, "net_moment_μB_per_formula_unit": 0.0, "site_moments_μB": {"Mo": [0.14, -0.14], "Ni": [1.15, -1.15], "Pt4": [0.06, -0.06], "Pt5": [0.07, -0.07]}, "with_spin_orbit": {"sizes_of_spin_moments_μB": {"Ni": 1.11}}, "without_it_on_the_same_k_points": {"sizes_of_spin_moments_μB": {"Ni": 1.15}}, "list_of_orders": [{"order": "the ground state's order (spins opposed in none of the Ni–Ni pairs at 5.54 Å and all at 7.85 Å)", "energy_meV_per_magnetic_atom": -16.3}, {"order": "spins opposed in half of the Ni–Ni pairs at 5.54 Å and none at 7.85 Å", "energy_meV_per_magnetic_atom": -8.3}, {"order": "spins opposed in all of the Ni–Ni pairs at 5.54 Å and all at 7.85 Å", "energy_meV_per_magnetic_atom": -0.5}, {"order": "parallel spins", "energy_meV_per_magnetic_atom": 0}]}, "structure": {"cell": {"a": 5.529, "c": 7.869}, "sites": [["Mo", "1a", 0, 0, 0], ["Ni", "1c", 0.5, 0.5, 0], ["Pt", "1b", 0, 0, 0.5], ["Pt", "1d", 0.5, 0.5, 0.5], ["Pt", "2e", 0, 0.5, 0.5], ["Pt", "2f", 0, 0.5, 0], ["Pt", "8r", 0.25, 0.25, 0.2411]], "relaxed_in": "r²SCAN", "starting_structure": "a calculated one from the Alexandria database"}, "ground_state": {"method": "r²SCAN", "program": "dft", "energy_above_hull_meV_per_atom": 21}, "notes_on_the_results": {"notes": ["By their coarse meshes of k-points, the list's energies can be several meV off.", "Spins are parallel out to 7.82 Å, and opposed in all of the Ni–Ni pairs at 7.87 Å and in all at 9.62 Å. The spins form alternating (001) layers, 7.9 Å apart.", "This is the lowest state found from seven collinear starts. The list's distances and energies, per Ni, are from rougher runs with fewer k-points, on the structure relaxed from parallel spins. With the two compared states relaxed and with the full k-points, this state lies 19.8 meV per Ni below parallel spins. The list leaves out further states, from +13.3 up."]}}